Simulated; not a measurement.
{"series": "Capture at the levels of Si_Hf–Si_Hf in Hf₀.₅Zr₀.₅O₂ in hafnia's polar orthorhombic form, with Hf and Zr in alternate (001) planes", "what_changes": "the charge", "about": "These values are gathered from the members' own records, and the series may have further members that aren't given here. A pair of members is compared in the methods that have both. The methods disagree on it if two put it in opposite orders, each by more than any stated margin, and it's otherwise too close to tell if one is within that margin. Signs are counted likewise. A percentage is null where the mean size is within the margin. Agreement between methods doesn't show that they're right.", "quantities": [{"quantity": "the level above the valence band, in eV", "methods_and_checks": ["DFT, in supercells of 120 to 224 sites, with the screened hybrid HSE06, r²SCAN with 1/ε∞ of exact exchange (DD-r²SCAN), the middle-range hybrid HISS and plain r²SCAN. Each has its own band edges and its own curves, along the line between the two charges' minima. A small v is a vacancy. HSE06's levels passed their lab check, missing 55 measured ones, mostly in Si, Ge and GaN, by 0.13 eV on average (10% of the gap), while HISS's and r²SCAN's failed it. HSE06's differences within a host missed by 0.14 eV, nearly their own mean size, its only three in oxides were about 0.4 eV too shallow, and no gate oxide or silicon nitride was checked."], "members": [{"member": "(+1/0)", "note": "Its own record has further notes. The search for starts, in HSE06 or r²SCAN, met a state well under its own lowest Si_Hf–Si_Hf(+1), at this charge or another, in which the host had rearranged further or another defect had formed. That state wasn't taken as a start.", "HSE06": 1.26, "DD-r²SCAN": 1.69, "HISS": 1.82, "r²SCAN": 0.58}, {"member": "(0/-1)", "note": "-1 is never the stable charge. Its own record has further notes.", "HSE06": 5.18, "DD-r²SCAN": 5.52, "HISS": 5.77, "r²SCAN": 4.36}], "agreement": {"margin": 0.03, "all methods": {"on_each_member's_sign": {"agree": 2, "disagree": 0}, "on_each_pair's_order": {"disagree": 0}}, "DD-r²SCAN against HSE06": {"on_each_member's_sign": {"agree": 2, "disagree": 0}, "on_each_pair's_order": {"disagree": 0}, "mean_difference": 0.385, "mean_absolute_difference_as_percent_of_the_mean_size": 12.0, "mean_absolute_difference_in_changes_between_members_as_percent_of_their_mean_size": 2.3}, "HISS against HSE06": {"on_each_member's_sign": {"agree": 2, "disagree": 0}, "on_each_pair's_order": {"disagree": 0}, "mean_difference": 0.575, "mean_absolute_difference_as_percent_of_the_mean_size": 17.9, "mean_absolute_difference_in_changes_between_members_as_percent_of_their_mean_size": 0.8}, "r²SCAN against HSE06": {"on_each_member's_sign": {"agree": 2, "disagree": 0}, "on_each_pair's_order": {"disagree": 0}, "mean_difference": -0.75, "mean_absolute_difference_as_percent_of_the_mean_size": 23.3, "mean_absolute_difference_in_changes_between_members_as_percent_of_their_mean_size": 3.6}}}, {"quantity": "the mean of the two charges' relaxation energies, in eV", "methods_and_checks": ["DFT, in supercells of 120 to 224 sites, with the screened hybrid HSE06, r²SCAN with 1/ε∞ of exact exchange (DD-r²SCAN), the middle-range hybrid HISS and plain r²SCAN. Each has its own band edges and its own curves, along the line between the two charges' minima. A small v is a vacancy. These missed their lab check: 20 in HSE06, mostly in GaN, were too large by 0.17 eV on average (53% of their mean), as an offset and not a factor, though changes within a host were good to 28%."], "members": [{"member": "(+1/0)", "note": "Its own record has further notes. r²SCAN's rests on an extended curve.", "HSE06": 1.43, "DD-r²SCAN": 1.51, "HISS": 1.65, "r²SCAN": 1.15}, {"member": "(0/-1)", "note": "-1 is never the stable charge. Its own record has further notes. HSE06's, DD-r²SCAN's, HISS's and r²SCAN's rest on an extended curve.", "DD-r²SCAN": 1.02, "HISS": 1.07, "r²SCAN": 0.93}]}, {"quantity": "the classical barrier to capturing an electron, in eV, where the level is in the gap and the curves give one under 2.5", "methods_and_checks": ["DFT, in supercells of 120 to 224 sites, with the screened hybrid HSE06, r²SCAN with 1/ε∞ of exact exchange (DD-r²SCAN), the middle-range hybrid HISS and plain r²SCAN. Each has its own band edges and its own curves, along the line between the two charges' minima. A small v is a vacancy. These missed their lab check: half of 16 in HSE06 were 0.12 to 2.3 eV where the measured activation energy is under 0.09, so a high one doesn't show that the real capture is slow."], "members": [{"member": "(+1/0)", "note": "Its own record has further notes."}, {"member": "(0/-1)", "note": "-1 is never the stable charge. Its own record has further notes. HSE06's, DD-r²SCAN's, HISS's and r²SCAN's rest on an extended curve.", "HSE06": 0.07, "DD-r²SCAN": 0.01, "HISS": 0.03}]}]}